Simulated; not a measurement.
{"material": "bilayer SnI₂", "family": "bilayers of layered halides, oxides and other crystals", "design": {"layer": "SnI2"}, "joint": "bilayer SnI₂", "method": "Two layers in vacuum, at 0 K, with their atoms and lattice relaxed in r²SCAN+rVV10 (PAW, 500 eV, and 700 eV for the lattice). They are also pressed up to 1.2 Å closer and relaxed again, and the lower minimum is kept. Stiffnesses are those between the layers' centres of mass, with each plane of atoms free to move as a whole, and that for shear is the mean of two directions. The parted layers keep the joint's lattice. Where a crystal has two unlike gaps that alternate, only one is calculated. Band gaps are found on a k-mesh, where any spin–orbit shift is r²SCAN's, and any shift to HSE06 is interpolated from a mesh that may be coarser. Energies and forces have no spin–orbit coupling or dipole correction. No other stacking, magnetic order or charge-density wave is sought.", "check_against_measurements": {"summary": "The gap was compared with those of 43 bulk crystals (Crystallography Open Database), 36 of them with halogens outermost. On the 40 that gave a value it was 0.02 Å too wide on average, and 0.11 Å off in a change between two of them, against 1.0 Å for predicting none. Only three had gaps under 2 Å, which came out about 0.16 Å too narrow, and without them the error is 0.09 Å against 0.46. All but one had at most 8 atoms in a layer's cell, as only half of the list does. The comparison leaves out hydroxides, which are unchecked, and five layers with pnictogens outermost that had been compared earlier, one of which was 1.1 Å wider than its bulk crystal. The stiffnesses were compared with 13 crystals' each, nearly all from a bulk crystal's elastic constants or vibrations, which needn't be a bilayer's. A change in the shear stiffness was off by a factor of 2.3, against 2.7 for predicting none, and one in the normal stiffness by a factor of 2.6, which is no better than predicting none. Without that same pnictogen the factors are 1.5 and 1.9. The work of separation is unchecked.", "properties": {"gap between the layers": {"bar": "met", "least_change_taken_as_resolved": "0.35 Å"}}, "failed": {"normal stiffness": "an error in a change of 0.96 in the logarithm, against a bar of 0.25 and 0.88 for predicting no change"}}, "start": "The layers began as they lie in a library's structure of the crystal, in space group 12, which a learned potential had relaxed. Their gap began at 1.62 Å. Once relaxed, they were pressed 1.2 Å closer and relaxed again, which led to the same energy, within 0.002 J/m².", "spins": "The calculation has no spin polarisation.", "k_mesh": [12, 5], "values": {"normal_stiffness_GPa_per_nm": 29.7, "breathing_mode_per_cm": 21.6, "breathing_mode_share_of_rigid_motion": 1.0, "shear_stiffness_GPa_per_nm": 8.8, "shear_modes_per_cm": [11.7, 11.8], "gap_between_outermost_nuclei_angstrom": 3.326, "nearest_atoms": "I–I", "nearest_distance_angstrom": 4.2, "work_of_separation_J_per_m2": 0.185, "rigid_pull_angstrom_and_J_per_m2": [[-0.358, 0.0285], [-0.178, 0.006], [0.002, 0.0], [0.182, 0.0045], [0.362, 0.0152], [0.542, 0.0291], [0.722, 0.0442], [0.902, 0.0592], [1.082, 0.0733]], "one_layer_as_it_lies_in_the_joint": {"method": "HSE06 plus r²SCAN's spin–orbit shift", "band_gap_eV": 2.56}, "bilayer": {"method": "HSE06 plus r²SCAN's spin–orbit shift", "band_gap_eV": 2.45}}, "structure_before_relaxing": {"lattice_angstrom": [[4.5303, 0.0, 0.0], [-2.2651, 13.6485, 0.0], [0.0, 0.0, 25.92]], "symbols": ["Sn", "I", "I", "I", "I", "Sn", "Sn", "I", "I", "Sn", "I", "I", "I", "I", "Sn", "Sn", "I", "I"], "positions_angstrom": [[0.0, 0.0, 9.929], [0.0, 13.341, 12.148], [0.0, 3.22, 10.353], [2.265, 0.308, 7.711], [2.265, 10.428, 9.506], [2.265, 4.96, 8.926], [0.0, 8.689, 10.933], [0.0, 7.227, 8.27], [2.265, 6.422, 11.588], [0.0, 9.469, 15.991], [2.265, 9.162, 18.209], [0.0, 12.689, 16.414], [2.265, 9.777, 13.772], [0.0, 6.249, 15.567], [0.0, 0.78, 14.987], [2.265, 4.509, 16.994], [2.265, 3.048, 14.332], [0.0, 2.242, 17.65]], "layer": [0, 0, 0, 0, 0, 0, 0, 0, 0, 1, 1, 1, 1, 1, 1, 1, 1, 1]}, "structure": {"lattice_angstrom": [[4.474, 0.0, 0.0], [-2.237, 11.6186, 0.0], [0.0, 0.0, 25.92]], "symbols": ["Sn", "I", "I", "I", "I", "Sn", "Sn", "I", "I", "Sn", "I", "I", "I", "I", "Sn", "Sn", "I", "I"], "positions_angstrom": [[0.0, 0.166, 9.432], [0.0, 10.488, 11.295], [0.0, 2.744, 11.296], [2.237, 1.452, 7.567], [2.237, 9.2, 7.566], [2.237, 4.039, 9.43], [0.0, 7.911, 9.429], [0.0, 5.323, 7.566], [2.237, 6.616, 11.293], [0.0, 7.894, 16.486], [2.237, 6.609, 18.351], [0.0, 10.479, 18.352], [2.237, 9.191, 14.623], [0.0, 5.317, 14.622], [0.0, 0.149, 16.489], [2.237, 4.022, 16.488], [2.237, 1.444, 14.625], [0.0, 2.737, 18.352]], "layer": [0, 0, 0, 0, 0, 0, 0, 0, 0, 1, 1, 1, 1, 1, 1, 1, 1, 1]}, "run_times": ["r²SCAN+rVV10 relaxation of the lattice in the DFT code, 3 runs (18 atoms): 152 to 2,022 s each on 16 vCPUs (AMD EPYC, Intel Xeon).", "r²SCAN+rVV10 relaxation, 3 runs (9 to 18 atoms): 27 to 55 s each on 16 vCPUs (AMD EPYC, Intel Xeon).", "r²SCAN+rVV10 single points, 7 runs (18 atoms): 157 to 689 s each on 16 vCPUs (AMD EPYC, Intel Xeon).", "r²SCAN+rVV10 band edges, 4 runs (9 to 18 atoms): 22 to 105 s each on 16 vCPUs (AMD EPYC, Intel Xeon).", "r²SCAN spin–orbit band edges (9 atoms): 251 s on 16 vCPUs (AMD EPYC).", "HSE06 band edges, 2 runs (9 to 18 atoms): 562 to 2,203 s each on 16 vCPUs (AMD EPYC).", "r²SCAN spin–orbit band edges (18 atoms): 493 s on 60 vCPUs (Intel Xeon)."]}